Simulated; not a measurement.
{"formula": "Ni3Te2", "space_group": "R32", "property": "plasma frequency and Fermi velocity", "method": {"name": "r²SCAN", "program": "The DFT code and BoltzTraP2 26.3.1", "known_error": "In our tests on 28 metals, its plasma frequencies missed the measured ones by 13% in the median and were mostly too high, most of all in the magnets Fe and FeSn, at 1.7 and 2.6 times the measured."}, "notes": ["BoltzTraP2 interpolated the bands from 290 irreducible k-points. The sums over the Fermi surface are at 300 K, without spin–orbit coupling. The plasma frequency is Drude's, unscreened. All electrons are taken to have one mean free path λ, which isn't calculated. Correlations that make electrons heavier are left out."], "structure": {"cell": {"a": 6.334, "c": 7.592}, "sites": [["Ni", "9d", 0.2408, 0, 0], ["Te", "6c", 0, 0, 0.2643]], "relaxed_in": "r²SCAN", "starting_structure": "a calculated one from the Alexandria database"}, "values": {"plasma_frequency_eV": 3.58, "rms_fermi_velocity_1e5_m_per_s": 4.67, "resistivity_times_mean_free_path_1e-16_ohm_m2": 18.6, "lowest_plasma_frequency_eV": 3.54, "highest_plasma_frequency_eV": 3.59, "resistivity_times_mean_free_path_along_best_axis_1e-16_ohm_m2": 18.4, "resistivity_times_mean_free_path_along_worst_axis_1e-16_ohm_m2": 19.3}, "ground_state": {"method": "r²SCAN", "program": "dft", "energy_above_hull_meV_per_atom": 0, "magnetic_order": "none"}, "notes_on_the_results": {"notes": ["The plasma frequency is 3.59 eV in the ab plane and 3.54 along c, with a root mean square of 3.58. On their own k-mesh, these sums have 0.39 states per eV and atom at the Fermi level.", "The resistivity times λ is 18.4 × 10⁻¹⁶ Ω m² in the ab plane and 19.3 along c, with a harmonic mean of 18.6."]}, "run_times": {"this_property": ["r²SCAN single point with band energies, 3 runs (5 atoms, 540 k-points): from 17 s (bands at 98 k-points) to 36 s (bands at 320 k-points) on 4 vCPUs (AMD EPYC), summing to 82 s.", "BoltzTraP2, band interpolation and Boltzmann transport, 2 runs (5 atoms, 4 bands): 5 s (98 irreducible k-points) and 5 s (290 irreducible k-points) on 4 vCPUs (AMD EPYC).", "Together these used 6.1 vCPU-minutes."]}}